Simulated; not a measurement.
{"formula": "ScMgCu2", "space_group": "P4/mmm", "property": "Bader charges", "method": {"name": "r²SCAN, with Bader's analysis of the density", "program": "our DFT code", "known_error": "In our tests on over 100 crystals, our DFT code's and VASP's mean charges of an element differed by 0.01 e in the median, and by about 0.3 e at most, in perchlorates, where our DFT code's match a calculation with all the electrons."}, "notes": ["A Bader charge is not an oxidation state: in a salt it's usually smaller, and in an alloy it also counts how the atoms share the space.", "Our own script averages the atoms' charges, and gives any maximum of the density on a bond between two like atoms of a non-metal or metalloid to those atoms.", "Electrons between the atoms, as in an electride, count as an atom's unless the density has a maximum there."], "values": {"mean_charges_e": {"Sc": 1.5, "Mg": 1.53, "Cu": -1.51}, "mean_basin_volumes_Å3": {"Sc": 11.2, "Mg": 6.2, "Cu": 23.7}}, "structure": {"cell": {"a": 3.189, "c": 6.387}, "sites": [["Sc", "1a", 0, 0, 0], ["Mg", "1b", 0, 0, 0.5], ["Cu", "2h", 0.5, 0.5, 0.2477]], "relaxed_in": "r²SCAN", "starting_structure": "a calculated one from the Open Quantum Materials Database"}, "ground_state": {"method": "r²SCAN", "program": "our DFT code", "energy_above_hull_meV_per_atom": 42, "magnetic_order": "none"}, "notes_on_the_results": {"notes": ["The remaining notes are on the crystal's structure and ground state.", "Another structure of this formula, one built by analogy with a form of ScCu₂Zn, in space group Fm-3m, lies 32 meV per atom below the crystal."]}, "run_times": {"this_property": ["Our DFT code, r²SCAN single point with Bader charges (4 atoms, 3,150 k-points): 38 s on 4 vCPUs (Intel Xeon)."]}}